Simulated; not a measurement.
{"material": "amorphous SiO₂/largely crystalline HfO₂ with an oxide layer of 75% Tb and 25% P", "family": "dipole layers between amorphous silica and largely crystalline hafnia", "design": {"dopant": "Tb", "codopant": "P", "share": 25}, "added_cations_1e14_per_cm2": {"P": 1.81, "Tb": 5.44}, "method": "Learned potentials made this structure. NEP89 quenched the two films, and PET-MAD relaxed them, and then, with every mass set to 25 u, melted the middle of the stack at 5000 K, held it at 3200 K for 4.5 ps, cooled it to 1400 K in 9 ps and then to 100 K, and relaxed it. r²SCAN in our DFT code at 500 eV (PAW, Γ point, dipole correction) then relaxed it for up to 12 steps, towards 0.12 eV/Å. Atoms tagged 0 stayed where the potentials put them, and those tagged 2 moved as one body. The undoped stacks' and crystalline oxides' values were calculated beforehand in our DFT code, with the same PAW files. A threshold shift is the vacuum step of a blank, which is the same stack with a layer of HfO₂, less this stack's. The learned potential is poor for open 4f shells, so it melted Y in place of Tb, and only the DFT relaxation tells the two apart. There Tb is trivalent, with its 4f electrons held in the core, so their levels are left out of the gap. In trials with P alone, no chain of bonds joined the silica to the hafnia in 3 of 16 cells. The shift of such a cell is that of two separate faces with the oxide between them, and not of a bonded gate stack.", "check_against_measurements": "This method missed its check: for six elements, differences between mean shifts were 0.32 V off, where 0.25 was allowed and predicting no change gives 0.44. That supports a large change's direction, and not its size. The other quantities are unchecked. No measured shift was compared for P. No measured shift was compared for Tb.", "limits": "There is no silicon channel, gate metal or fixed charge, and the layer was put at the interface by hand. The potentials have no explicit long-range electrostatics. PET-MAD's energies favour large dipoles more than r²SCAN's do, so it probably exaggerates differences between layers. The slab's free faces can set its gap. The melt's height is fixed by an assumed volume for each oxide, which the added thickness mostly repeats.", "note": "This is one small glass. Its step scatters from glass to glass by 0.6 to 1.2 V, depending on the layer, so only the mean of many is a prediction. A state's shares are as our DFT code divides it among the atoms, and another division would give other shares.", "caution": "Some of these results are doubtful; see the notes after them.", "zero_of_the_shifts": "The blank only adds HfO₂ to HfO₂, which should shift nothing, yet its vacuum step lies 0.26 ± 0.05 V from that of the stack with no layer, for an unknown cause. So the zero of these shifts is unsure by about that much, and those from the blank were mostly more negative than the measured ones.", "threshold_shift_of_all_cells_V": {"mean": -0.314, "standard_error": 0.079, "cells": 126, "mean_from_the_stack_with_no_layer": -0.048}, "r2SCAN": {"vacuum_step_hafnia_less_silica_eV": -0.829, "slab_gap_eV": 4.342, "highest_filled_state_shares": {"O": 0.95, "Si": 0.0, "Hf": 0.05, "Tb": 0.0, "P": 0.0}, "lowest_empty_state_shares": {"O": 0.51, "Si": 0.01, "Hf": 0.38, "Tb": 0.09, "P": 0.01}, "threshold_shift_V": -0.317, "largest_force_left_eV_per_angstrom": 0.074, "dopants": {"P": {"effective_coordination_number": 3.88, "oxygen_bond_angstrom": 1.538, "share_of_its_oxygens_on_Si": 0.12, "share_of_its_oxygens_on_Hf": 0.5}, "Tb": {"effective_coordination_number": 5.71, "oxygen_bond_angstrom": 2.306, "share_of_its_oxygens_on_Si": 0.28, "share_of_its_oxygens_on_Hf": 0.69}}, "Si_O_Si_bridges": 41, "oxygens_on_one_Si": 14, "O_O_bonds": 0}, "structure_from_the_learned_potentials": {"cell_angstrom": [10.5, 10.5, 30.0], "elements": "O O O O O O O O O Si O O Si Si O Si Si Si O O O O O O O Si O O O O O Si O O O O O O O O O O Si Si Si O Si O O O Si O O O Si Si O O Si Si Si O Si O Si Si O O Si O Si Si O Hf O O Hf Hf Hf O O Hf Hf O O O O Hf O O O O Hf Hf Hf Hf Hf O O O O Hf Hf O O O Hf O Hf O O O Hf Hf O O Hf O O Hf O Hf O O O Hf Hf O O O O O O Hf O O O O O O O O O O O O O O O O Tb Tb O Tb P Tb O O O O Tb O Tb O P O", "tags": "0110111011010100010100100010011100100001110011011111110100010000010011112111221212211112112211111122211222221222112122222212122111112212221211111111111111111111111111", "positions_angstrom": [[2.528, 2.356, 8.016], [2.89, 8.137, 11.109], [9.37, 0.805, 10.521], [9.384, 2.866, 5.743], [3.169, 2.296, 13.226], [0.607, 4.715, 11.847], [6.651, 9.365, 18.369], [5.701, 1.542, 8.401], [8.137, 1.104, 12.923], [1.65, 8.057, 10.107], [9.777, 0.232, 6.013], [0.62, 6.997, 10.705], [1.121, 2.605, 8.79], [1.948, 2.947, 17.423], [4.651, 5.591, 5.474], [5.046, 5.304, 8.628], [5.757, 1.38, 6.789], [9.809, 9.839, 10.03], [10.267, 6.33, 7.829], [8.558, 2.064, 16.412], [6.161, 8.542, 8.131], [0.676, 4.146, 8.633], [7.018, 7.433, 10.525], [8.3, 8.687, 6.461], [2.06, 7.514, 8.614], [2.782, 2.344, 6.397], [3.294, 0.15, 11.79], [6.246, 7.569, 5.688], [6.214, 5.723, 7.596], [9.025, 6.521, 12.21], [0.899, 9.506, 10.105], [10.145, 5.874, 11.254], [2.756, 3.814, 5.71], [6.211, 10.37, 6.314], [7.054, 2.068, 10.56], [10.495, 1.789, 7.949], [9.468, 9.701, 8.467], [2.093, 6.323, 6.304], [4.251, 1.66, 6.175], [5.051, 9.227, 10.276], [1.115, 2.415, 10.42], [9.023, 8.893, 11.077], [6.706, 8.83, 6.634], [8.045, 3.649, 6.33], [4.004, 9.23, 11.531], [4.454, 2.199, 10.777], [3.29, 5.213, 6.292], [7.827, 9.685, 15.736], [0.63, 2.44, 13.125], [4.828, 6.638, 9.528], [4.145, 1.504, 12.223], [5.61, 4.028, 9.436], [5.472, 1.129, 13.009], [9.217, 3.049, 11.691], [1.117, 7.121, 7.343], [8.347, 1.683, 11.415], [1.428, 1.684, 5.749], [7.371, 4.934, 5.501], [9.78, 4.975, 8.595], [0.374, 3.116, 11.695], [6.162, 5.963, 5.991], [6.855, 2.518, 6.353], [9.676, 9.382, 6.897], [8.59, 4.231, 7.77], [10.389, 1.69, 6.317], [5.792, 7.962, 9.589], [3.717, 4.89, 7.822], [0.492, 8.458, 6.651], [8.07, 7.762, 11.728], [9.234, 5.282, 10.05], [5.687, 2.44, 9.769], [3.872, 9.417, 16.133], [3.543, 9.09, 24.527], [1.894, 1.46, 14.499], [0.146, 5.227, 20.808], [6.389, 4.309, 16.306], [1.794, 2.69, 24.096], [1.794, 7.939, 24.094], [9.393, 0.153, 16.475], [7.046, 6.65, 24.463], [5.733, 1.614, 19.035], [3.543, 5.275, 22.996], [5.294, 7.938, 24.095], [9.162, 0.056, 18.568], [5.276, 8.816, 15.536], [5.542, 4.327, 19.12], [5.833, 6.711, 18.079], [0.047, 0.025, 22.996], [0.978, 6.994, 18.603], [10.454, 0.789, 14.876], [0.042, 3.84, 24.52], [5.293, 9.405, 22.707], [1.82, 0.996, 20.121], [5.391, 10.223, 19.538], [5.205, 6.335, 20.113], [10.284, 8.76, 18.716], [2.843, 8.104, 18.594], [6.967, 5.65, 20.866], [0.045, 6.651, 24.463], [3.545, 1.4, 24.469], [1.794, 4.154, 22.705], [7.065, 8.116, 16.978], [4.704, 5.004, 17.407], [8.796, 9.409, 22.703], [1.796, 1.428, 22.515], [8.797, 6.68, 22.508], [8.794, 2.688, 24.089], [0.045, 9.092, 24.52], [8.663, 0.854, 20.37], [7.041, 3.839, 24.516], [5.291, 1.426, 22.509], [7.045, 1.399, 24.46], [8.842, 6.008, 20.264], [1.878, 4.924, 19.846], [5.294, 6.677, 22.511], [3.356, 6.048, 18.641], [5.292, 2.689, 24.09], [8.793, 4.157, 22.701], [8.8, 1.429, 22.507], [0.043, 5.274, 22.994], [1.796, 6.676, 22.511], [7.044, 0.022, 22.994], [1.642, 9.436, 19.444], [3.544, 3.842, 24.522], [1.399, 6.108, 15.618], [7.043, 5.274, 22.994], [3.544, 0.024, 23.0], [0.055, 0.379, 20.88], [7.289, 8.163, 13.064], [1.609, 1.564, 18.201], [2.459, 3.012, 20.19], [3.688, 0.51, 20.668], [1.797, 9.403, 22.703], [8.795, 7.941, 24.091], [3.696, 5.184, 20.902], [3.544, 6.649, 24.466], [0.044, 1.4, 24.466], [5.292, 4.155, 22.7], [1.531, 2.812, 15.858], [7.044, 9.09, 24.52], [8.393, 2.647, 19.9], [1.094, 4.213, 18.074], [2.865, 8.021, 16.339], [6.937, 10.464, 20.88], [4.352, 8.208, 19.955], [9.038, 7.882, 20.011], [6.932, 6.597, 15.483], [8.71, 5.058, 18.483], [3.501, 3.421, 17.444], [3.145, 0.048, 15.283], [9.205, 2.53, 14.313], [5.314, 7.007, 13.85], [0.34, 9.386, 16.915], [7.461, 3.153, 18.106], [7.148, 5.091, 15.162], [10.176, 5.817, 17.035], [4.856, 8.817, 12.818], [2.993, 7.236, 13.922], [6.461, 4.91, 13.828], [3.971, 5.9, 15.656], [4.681, 2.807, 20.558], [8.639, 4.71, 15.239], [6.593, 10.097, 13.831], [8.936, 7.614, 17.353], [2.706, 6.758, 15.31], [3.957, 9.69, 17.743]]}, "structure_after_r2SCAN": {"cell_angstrom": [10.5, 10.5, 30.0], "elements": "O O O O O O O O O Si O O Si Si O Si Si Si O O O O O O O Si O O O O O Si O O O O O O O O O O Si Si Si O Si O O O Si O O O Si Si O O Si Si Si O Si O Si Si O O Si O Si Si O Hf O O Hf Hf Hf O O Hf Hf O O O O Hf O O O O Hf Hf Hf Hf Hf O O O O Hf Hf O O O Hf O Hf O O O Hf Hf O O Hf O O Hf O Hf O O O Hf Hf O O O O O O Hf O O O O O O O O O O O O O O O O Tb Tb O Tb P Tb O O O O Tb O Tb O P O", "tags": "0110111011010100010100100010011100100001110011011111110100010000010011112111221212211112112211111122211222221222112122222212122111112212221211111111111111111111111111", "positions_angstrom": [[2.528, 2.356, 8.016], [2.928, 8.098, 11.084], [9.357, 0.751, 10.509], [9.384, 2.866, 5.743], [3.254, 2.216, 13.258], [0.623, 4.612, 11.891], [6.723, 9.1, 18.243], [5.701, 1.542, 8.401], [8.144, 0.971, 12.899], [1.663, 8.008, 10.121], [9.777, 0.232, 6.013], [0.694, 6.894, 10.724], [1.121, 2.605, 8.79], [2.026, 2.656, 17.346], [4.651, 5.591, 5.474], [5.046, 5.304, 8.628], [5.757, 1.38, 6.789], [9.811, 9.791, 10.032], [10.267, 6.33, 7.829], [8.642, 1.763, 16.348], [6.161, 8.542, 8.131], [0.676, 4.146, 8.633], [7.094, 7.307, 10.424], [8.3, 8.687, 6.461], [2.06, 7.514, 8.614], [2.782, 2.344, 6.397], [3.319, 0.087, 11.794], [6.246, 7.569, 5.688], [6.214, 5.723, 7.596], [9.082, 6.464, 12.218], [0.892, 9.444, 10.134], [10.2, 5.789, 11.278], [2.756, 3.814, 5.71], [6.211, 10.37, 6.314], [7.067, 2.063, 10.555], [10.495, 1.789, 7.949], [9.468, 9.701, 8.467], [2.093, 6.323, 6.304], [4.251, 1.66, 6.175], [5.154, 9.168, 10.357], [1.123, 2.365, 10.401], [9.021, 8.824, 11.052], [6.706, 8.83, 6.634], [8.045, 3.649, 6.33], [4.04, 9.162, 11.56], [4.464, 2.161, 10.775], [3.29, 5.213, 6.292], [7.93, 9.385, 15.647], [0.707, 2.243, 13.067], [4.822, 6.636, 9.523], [4.192, 1.437, 12.213], [5.596, 4.025, 9.445], [5.528, 1.006, 12.942], [9.238, 2.955, 11.735], [1.117, 7.121, 7.343], [8.337, 1.616, 11.416], [1.428, 1.684, 5.749], [7.371, 4.934, 5.501], [9.78, 4.975, 8.595], [0.395, 3.015, 11.704], [6.162, 5.963, 5.991], [6.855, 2.518, 6.353], [9.676, 9.382, 6.897], [8.59, 4.231, 7.77], [10.389, 1.69, 6.317], [5.836, 7.922, 9.584], [3.717, 4.89, 7.822], [0.492, 8.458, 6.651], [8.101, 7.651, 11.665], [9.269, 5.228, 10.072], [5.693, 2.435, 9.772], [3.93, 9.145, 16.045], [3.651, 8.765, 24.425], [1.97, 1.222, 14.416], [0.248, 4.913, 20.718], [6.478, 4.054, 16.189], [1.902, 2.364, 23.994], [1.902, 7.614, 23.992], [9.501, -0.155, 16.371], [7.153, 6.324, 24.361], [5.855, 1.318, 18.976], [3.651, 4.95, 22.894], [5.402, 7.613, 23.993], [9.269, -0.252, 18.461], [5.348, 8.547, 15.472], [5.633, 4.028, 19.002], [5.926, 6.42, 17.971], [0.155, -0.3, 22.894], [1.086, 6.698, 18.509], [10.55, 0.523, 14.781], [0.149, 3.515, 24.418], [5.4, 9.08, 22.605], [1.92, 0.686, 20.028], [5.505, 9.92, 19.469], [5.321, 6.023, 20.005], [10.397, 8.465, 18.627], [2.959, 7.808, 18.499], [7.073, 5.331, 20.761], [0.152, 6.326, 24.361], [3.653, 1.075, 24.367], [1.902, 3.829, 22.603], [7.16, 7.825, 16.888], [4.783, 4.703, 17.304], [8.904, 9.084, 22.601], [1.904, 1.102, 22.413], [8.905, 6.355, 22.407], [8.902, 2.362, 23.987], [0.153, 8.767, 24.419], [8.776, 0.541, 20.268], [7.149, 3.513, 24.414], [5.398, 1.101, 22.407], [7.153, 1.074, 24.358], [8.952, 5.712, 20.186], [1.983, 4.627, 19.772], [5.402, 6.352, 22.409], [3.464, 5.745, 18.54], [5.4, 2.363, 23.988], [8.901, 3.832, 22.6], [8.907, 1.104, 22.405], [0.151, 4.949, 22.892], [1.904, 6.351, 22.409], [7.152, -0.303, 22.892], [1.764, 9.138, 19.34], [3.652, 3.516, 24.42], [1.517, 5.786, 15.529], [7.151, 4.949, 22.892], [3.652, -0.302, 22.898], [0.161, 0.049, 20.776], [7.241, 8.016, 12.961], [1.678, 1.267, 18.109], [2.544, 2.707, 20.09], [3.789, 0.213, 20.567], [1.905, 9.078, 22.601], [8.903, 7.616, 23.989], [3.812, 4.865, 20.799], [3.652, 6.324, 24.364], [0.152, 1.074, 24.364], [5.399, 3.83, 22.598], [1.566, 2.544, 15.79], [7.152, 8.765, 24.418], [8.542, 2.336, 19.816], [1.193, 3.921, 18.013], [2.938, 7.743, 16.227], [7.054, 10.13, 20.78], [4.474, 7.908, 19.852], [9.15, 7.583, 19.922], [7.01, 6.352, 15.362], [8.812, 4.758, 18.412], [3.587, 3.112, 17.334], [3.226, -0.205, 15.192], [9.291, 2.311, 14.295], [5.376, 6.781, 13.745], [0.418, 9.047, 16.806], [7.561, 2.874, 18.036], [7.234, 4.846, 15.057], [10.275, 5.526, 16.947], [4.818, 8.708, 12.874], [3.06, 6.952, 13.815], [6.586, 4.655, 13.709], [4.09, 5.653, 15.556], [4.765, 2.508, 20.478], [8.73, 4.48, 15.177], [6.596, 9.935, 13.83], [9.017, 7.31, 17.286], [2.799, 6.47, 15.207], [4.024, 9.412, 17.651]]}, "notes_on_the_results": {"known_limit": "Where our DFT code holds a lanthanide's 4f shell in the core, it uses pslibrary's PAW files with an added f projector. That projector was set by agreement with VASP, so a repeat in VASP isn't wholly independent. "}, "run_times": ["melt and quench of 2 cells with the learned potential PET-MAD, 64 runs (166 atoms): 2,420 to 5,360 s each on 4 vCPUs (AMD EPYC, Intel Xeon).", "r²SCAN relaxation in our DFT code, 128 runs (166 atoms): 146 to 1,028 s each on 16 vCPUs (AMD EPYC, Intel Xeon).", "HSE06 single point in our DFT code, 4 runs (166 atoms): 544 to 955 s each on 16 vCPUs (AMD EPYC, Intel Xeon)."]}